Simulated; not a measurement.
{"formula": "Na2La2PaSe6", "space_group": "C2/m", "property": "orbital make-up of the electronic states", "method": {"name": "r²SCAN+rVV10, with Löwdin's projections of the states", "program": "our DFT code", "known_error": "In our tests on 61 crystals, our DFT code and VASP agreed within 0.05 eV on a centre and 1 point on a share nine times in ten, but another choice of orbitals often changes a share by 10 to 60% of itself, and typically moves a centre by 0.1 eV, or by 0.3 for an early metal's d and 0.7 for a metal's p."}, "notes": ["Our DFT code projects the states on free atoms' orbitals, made orthogonal by Löwdin's method, and our own script averages over energy, so counts and shares are approximate.", "A shell's centre is the mean energy of the middle 80% of its filled states, over all its element's atoms, and its marks are the means around their 10% and 90% points. Its count includes its share of the bonds, so a formally empty shell has one too.", "In reality the 5f states of Pa are much changed by spin–orbit coupling and by correlation, which are left out, so their figures are only a rough guide.", "The shares of the highest filled and the lowest empty state are means over any states that are degenerate with them. Those within 0.3 eV can differ, since a flatter band nearby can outweigh that state.", "The rest of the states lies in shells that aren't named, such as most elements' outer s, or in no orbital, as between the atoms. Most metals' empty p shells aren't projected on, so their neighbours' counts and shares take in part of that weight.", "The d shells of La and Pa are wide enough to take in part of the neighbours' states, so their weight in the filled states can be too high.", "The f shell of La is empty in the free atom, so its count is mixed in from other states, and its weight in the filled states depends much on the projection.", "r²SCAN puts the empty f levels of La too low, so their share of the lowest empty states can be too high.", "These states are calculated without spin–orbit coupling, which would split Se 4p.", "The remaining notes are on the crystal's structure and ground state.", "Few compounds of Pa have been made, so a missing competing phase is likelier than usual.", "A partly filled 5f shell has several states in r²SCAN, and a calculation can end in one that is up to 0.1 eV per atom above the lowest, with another gap and another ranking of the magnetic orders.", "r²SCAN puts the filled 5f levels of protactinium too high and the empty ones too low, so the real gap may be much wider than r²SCAN's.", "With spin–orbit coupling a gap in r²SCAN+rVV10 is usually too narrow, so it needn't be nearer the real one than the gap without.", "r²SCAN+rVV10 can choose the wrong magnetic order, or give one to a crystal that really has none."], "caution": "The crystal's structure or ground state is in some doubt; see the notes after the results.", "values": {"filled_shells": {"La 5d": {"electrons_per_atom": 1.7, "centre_eV": null, "lower_mark_eV": null, "upper_mark_eV": -2.4}, "La 4f": {"electrons_per_atom": 0.2, "centre_eV": -2.36, "lower_mark_eV": -3.5, "upper_mark_eV": -1.9}, "Pa 6d": {"electrons_per_atom": 2.4, "centre_eV": null, "lower_mark_eV": null, "upper_mark_eV": -2.7}, "Pa 5f": {"electrons_per_atom": 1.8, "centre_eV": -1.03, "lower_mark_eV": -2.8, "upper_mark_eV": 0.0}, "Se 4p": {"electrons_per_atom": 4.6, "centre_eV": -2.93, "lower_mark_eV": -4.0, "upper_mark_eV": -2.0}}, "shares_within_0.3_eV_of_the_valence_band_top_percent": {"Pa 5f": 97, "La 5d": 2, "Se 4p": 1}, "shares_within_0.3_eV_of_the_conduction_band_bottom_percent": {"Pa 5f": 55, "La 5d": 25, "Se 4p": 6, "Pa 6d": 5, "La 4f": 4, "the rest": 4}, "shares_of_the_highest_filled_state_percent": {"Pa 5f": 99}, "shares_of_the_lowest_empty_state_percent": {"La 5d": 56, "Pa 6d": 23, "Se 4p": 12, "the rest": 8}, "other_spins_edge_below_the_valence_band_top_eV": 1.72, "other_spins_edge_above_the_conduction_band_bottom_eV": 0.09, "top_and_bottom_have_opposite_spins": false}, "structure": {"cell": {"a": 7.527, "b": 12.883, "c": 7.193, "beta": 110.24}, "sites": [["Na", "4g", 0, 0.1695, 0], ["La", "4h", 0, 0.3352, 0.5], ["Pa", "2c", 0, 0, 0.5], ["Se", "4i", 0.236, 0, 0.2632], ["Se", "8j", 0.2372, 0.1618, 0.7365]], "relaxed_in": "r²SCAN+rVV10", "starting_structure": "a calculated one from the Alexandria database"}, "ground_state": {"method": "r²SCAN+rVV10", "program": "our DFT code", "energy_above_hull_meV_per_atom": 63, "magnetic_order": "ferromagnetic", "kind_of_order_is_decided_in_this_method": false}, "notes_on_the_results": {"notes": ["Part of La 5d lies far down, among the s bands, which pull its lower mark down to −11.4 eV, and can pull its centre too, which comes out at −3.91 eV, so neither is given as a value.", "Part of Pa 6d lies far down, among the s bands, which pull its lower mark down to −13.0 eV, and can pull its centre too, which comes out at −4.59 eV, so neither is given as a value.", "Energies are from the valence-band top, and states are counted down to −12 eV, or −17 for La 5d, Pa 6d and Se 4p. A shell may have gaps between its marks, so its centre is a mean and needn't be a level. Weight in a distant band can pull a mark far out, and the centre too.", "The remaining notes are on the crystal's structure and ground state.", "The ground state's moments on protactinium are the spins alone, without the orbital moments that spin–orbit coupling brings. The real moments on protactinium, and their order, may be quite different, or they may vanish.", "The magnetic order is undecided, since the lowest states are too close to rank with confidence. The spins lie 7.2 Å or more apart and hardly couple, so they would be paramagnetic at all but the lowest temperatures."]}, "run_times": {"this_property": ["Our DFT code, r²SCAN+rVV10 single point with density of states (11 atoms, 5×5×5 k-mesh, 9×9×9 k-mesh for the density of states, spin-polarised): 2.7 min on 16 vCPUs (Intel Xeon)."]}}